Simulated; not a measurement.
{"formula": "Y2Cr4Ga3N3", "space_group": "C2/c", "property": "refractive index and optical absorption", "method": {"name": "r²SCAN by independent particles, moved to HSE06's gap, without excitons, local fields, phonons or spin–orbit coupling", "program": "dft", "known_error": "We have no test on magnets, and in our tests on 54 other crystals with direct gaps over 1.2 eV, it missed the refractive index measured below the gap by 3% on average."}, "notes": ["In a magnet one shift for all transitions is crude, and those within an ion's own shell, which colour many such crystals, are missing.", "HSE06 can open a false gap in a magnetic chalcogenide, pnictide or intermetallic compound of V, Cr, Fe, Co or Ni that is really a metal, or make a real gap far too wide: in one of our tests three times the measured one.", "The onsets share the error of HSE06's gap. In our tests on 44 magnetic insulators of 3d metals, HSE06 missed the measured gap, mostly an edge of absorption, by 0.7 eV on average, and was usually too wide.", "The remaining notes are on the crystal's structure and ground state.", "r²SCAN can choose the wrong magnetic order, or give one to a crystal that really has none."], "caution": "The crystal's structure or ground state is in some doubt; see the notes after the results.", "structure": {"cell": {"a": 9.279, "b": 5.312, "c": 13.681, "beta": 103.35}, "sites": [["Y", "8f", 0.0449, 0.0829, 0.8887], ["Cr", "8f", 0.1119, 0.4131, 0.0843], ["Cr", "8f", 0.2236, 0.4169, 0.4157], ["Ga", "4e", 0, 0.4347, 0.25], ["Ga", "8f", 0.2403, 0.1548, 0.2502], ["N", "4c", 0.25, 0.25, 0], ["N", "8f", 0.0881, 0.2644, 0.4999]], "relaxed_in": "r²SCAN", "starting_structure": "a calculated one from the Open Quantum Materials Database"}, "values": {"refractive_index_at_long_wavelengths": 4.62, "electronic_permittivity": 21.3, "refractive_index_at_589_nm": 4.21, "refractive_index_at_589_nm_by_polarisation": {"at 3° from c": 4.08, "along b": 4.2, "nearly perpendicular to the bc plane": 4.36}, "birefringence_at_long_wavelengths": 0.223, "birefringence_at_589_nm": 0.274, "abbe_number": null, "onset_of_direct_absorption_at_1_per_μm_eV": 1.21, "onset_above_band_gap_eV": 0.47, "onset_of_direct_absorption_at_10_per_μm_eV": 1.38, "direct_absorption_at_589_nm_per_μm": 63, "efficiency_of_an_ideal_solar_cell_0.5_μm_thick_by_direct_absorption_percent": 16.7}, "ground_state": {"method": "r²SCAN", "program": "dft", "energy_above_hull_meV_per_atom": 46, "magnetic_order": "antiferromagnetic"}, "notes_on_the_results": {"notes": ["Every transition is moved up by 0.53 eV, which makes the least direct gap 1.14 eV, as in HSE06. The band gap in HSE06 is 0.75 eV, and without phonons nothing is absorbed between the two.", "The transition across r²SCAN's least direct gap, at Γ, is forbidden or nearly so: its Kane energy 2|p|²/m is under 0.01 eV. The first transition at that point whose mean Kane energy is 1 eV or more lies 1.58 eV higher.", "The polarisations' onsets lie close together: their spread, from where one reaches 1 per μm to where all do, is 0.04 eV.", "Up to 8 eV, the mean ε₂, smoothed by 0.1 eV, has a peak of 31 at 1.8 eV.", "Light of 589 nm lies above the direct gap, so the index there is the real part of a complex one, which we haven't tested and which can change fast with the wavelength. The mean index doesn't rise from 656 nm to 486, where it is 5.16 and 3.60, so it has no Abbe number.", "Sunlight (AM1.5G) offers 57.9 mA/cm² above the band gap of 0.75 eV, of which a film 500 nm thick on a mirror, with no reflection at its front, absorbs 39.7 by direct transitions. With only the radiative loss of a perfect absorber with that gap, a film's efficiency would be 16.7%. With so indirect a gap a real film also absorbs with a phonon's help, as silicon does, and could be far more efficient.", "The remaining notes are on the crystal's structure and ground state.", "Without a U, the gap in r²SCAN of a compound with moments on an open d shell can be several times too narrow."]}, "run_times": {"this_property": ["HSE06 single point with band energies (24 atoms, 30 k-points, bands at 6 k-points, spin-polarised): 4.6 min on 16 vCPUs (Intel Xeon).", "PBEsol+U single point, 6 runs (24 atoms, 9 k-points, spin-polarised): 13 to 23 s each on 4 vCPUs (Intel Xeon), summing to 2.0 min.", "PBEsol+U search for the lowest filling of the orbitals (24 atoms, 9 k-points, spin-polarised, light settings): 25 s on 4 vCPUs (Intel Xeon).", "HSE06 single point (24 atoms, 30 k-points, spin-polarised): 2.3 min on 16 vCPUs (Intel Xeon).", "r²SCAN single point with independent-particle optics (24 atoms, 120 k-points, 263 bands, k·p interpolation between the k-points, spin-polarised): 4.3 min on 16 vCPUs (Intel Xeon).", "r²SCAN single point with independent-particle optics (24 atoms, 120 k-points, 1 k-point for the optics, 91 empty bands, spin-polarised): 79 s on 16 vCPUs (AMD EPYC).", "Together these used 3.5 vCPU-hours."]}}